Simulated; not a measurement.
{"formula": "MnI2", "space_group": "P-3m1", "property": "magnetic ordering temperature, exchange couplings and magnons", "method": {"name": "r²SCAN+U+rVV10 (U = 1.7 eV on Mn) fit to collinear orders' energies, with a classical Monte Carlo", "program": "The DFT code and UppASD 6.0.2", "known_error": "On oxides and fluorides with a U it was mostly too low, and came within a quarter of the measured ordering temperature for 7 of 9 in our first test but only 1 of 11 in a second, where it gave 0.1 to 2 times the measured one, and it was far too high for a ferromagnetic iodide."}, "notes": ["The couplings are from the energies of collinear orders, with the relaxed crystal held. 16 runs were made, in cells of up to 12 atoms. The k-meshes have 24 to 72 points.", "The Curie–Weiss temperature is much rougher than an ordering temperature, and can have the wrong sign where couplings compete.", "A coupling's neighbours are the number of such pairs that an atom of its first site has, on average.", "With the same couplings, quantum spins S would have mean-field and Curie–Weiss temperatures (S + 1)/S times as large as these classical ones.", "With a U the couplings and magnons may still be too strong. Classical spins order too low, which can hide that in the temperature.", "The values leave out spin–orbit coupling.", "The remaining notes are on the crystal's structure and ground state.", "In our tests on five chlorides and bromides, the gap in r²SCAN with a U was up to 1.5 eV too narrow.", "With spin–orbit coupling a gap in r²SCAN+U+rVV10 is usually too narrow, so it needn't be nearer the real one than the gap without.", "r²SCAN+U+rVV10 can choose the wrong magnetic order, or give one to a crystal that really has none."], "caution": "Some of these results are doubtful; see the notes after them.", "structure": {"cell": {"a": 4.144, "c": 6.843}, "sites": [["Mn", "1a", 0, 0, 0], ["I", "2d", "1/3", "2/3", 0.2438]], "relaxed_in": "r²SCAN+U+rVV10 (U = 1.7 eV on Mn)", "starting_structure": "a calculated one from the Materials Project"}, "values": {"neel_temperature_K": null, "mean_field_temperature_K": 17, "curie_weiss_temperature_K": 7.6, "model_keeps_the_order": true, "magnon_bandwidth_meV": 3.1, "fastest_magnon_speed_km_per_s": 0.52, "mean_spins_with_what_they_induce_μB": {"Mn": 5.0}, "chief_couplings": [{"pair": "Mn–Mn", "distance_Å": 4.14, "neighbours": 6, "spins": "parallel", "J_meV": 0.8}, {"pair": "Mn–Mn", "distance_Å": 8.0, "neighbours": 12, "spins": "opposed", "J_meV": -0.1}, {"pair": "Mn–Mn", "distance_Å": 8.29, "neighbours": 6, "spins": "parallel", "J_meV": -0.26}]}, "measured": ["The measured magnetic order is antiferromagnetic, in a proper screw with k = (0.181, 0, 0.439), at low temperature (quoted by Wu et al., arXiv:1202.1884, 2012).", "The measured Néel temperature is 3.95 K, by neutron diffraction (quoted by Utesov and Syromyatnikov, arXiv:1807.01693, 2018).", "A real order can be non-collinear, or repeat over a longer distance than any of the few arrangements that are calculated.", "Measured: Curie-Weiss temperature -4 K (fit 35-200 K).", "Measured: Curie-Weiss temperature -4 K (polycrystal, magnetic susceptibility)."], "ground_state": {"method": "r²SCAN+U+rVV10", "program": "dft", "energy_above_hull_meV_per_atom": 0, "magnetic_order": "antiferromagnetic"}, "notes_on_the_results": {"notes": ["They are fitted to E = −Σ J e·e over pairs of unit vectors, so a positive J favours parallel spins. There are 5 couplings, out to 8.3 Å, which take in those of longer bonds. Of the couplings, 2 are too small to tell from none, and taken as none. The fit misses the energies by 0.17 meV per spin, where those energies span 4.0 meV per spin. So large a misfit could hide weak couplings that matter, so the results are rough.", "All of one atom's couplings add up to: Mn +4.46 meV. In such a sum each counts as positive where it favours this order. In the model, parallel spins lie 1.2 meV per spin above this order, with the structure held.", "This order isn't quite stable in the model, but cooling it in UppASD finds nothing that is lower by a thousandth of its energy.", "In a classical Monte Carlo (UppASD) it orders at 9.4 K, against 17 K in mean field. In two directions or three the order has next to no stiffness against a slow twist, since its couplings are weak there, or cancel. The Monte Carlo's figure then rests on what little holds the order together, and on the shape of the sample that was simulated, so it isn't given as a value. Whether and where the real crystal orders would also depend on quantum fluctuations and on the anisotropy, which is left out.", "The magnons are from linear spin-wave theory without anisotropy. The long waves' speed in the slowest direction couldn't be settled."]}, "run_times": {"this_property": ["r²SCAN+U+rVV10 single point, 12 runs (spin-polarised): from 9 s (6 atoms, 72 k-points) to 29 s (12 atoms, 24 k-points) on 4 vCPUs (AMD EPYC), summing to 3.0 min.", "r²SCAN+U+rVV10 single point, 4 runs (12 atoms, 36 k-points, spin-polarised): 8 to 14 s each on 16 vCPUs (AMD EPYC), summing to 43 s.", "UppASD, classical Heisenberg Monte Carlo temperature scan with the model's ground state and spin waves (2 spins and 24 couplings per cell, supercells of some thousands of spins): 57 s on 16 vCPUs (AMD EPYC).", "Together these used 39 vCPU-minutes."]}}